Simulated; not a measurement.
{"formula": "Ca2MgZn", "space_group": "Cmcm", "property": "electric field gradients and quadrupole couplings", "method": {"name": "r²SCAN", "program": "dft", "known_error": "In our tests on 74 crystals, 83 quadrupole couplings of various elements lay typically 10% from the measured ones, and within 25% four times in five, though small ones can be far off."}, "notes": ["The gradients are for atoms at rest. Vzz is the tensor's principal value of largest size. A coupling is the size of eQVzz/h, for the isotope's tabulated quadrupole moment Q (Stone, IAEA, INDC(NDS)-0833, 2021)."], "caution": "Some of these results are doubtful; see the notes after them.", "values": {"sites": {"Ca": {"Vzz_1e21_V_per_m2": -0.86, "asymmetry": 0.76, "isotope": "43Ca", "quadrupole_coupling_size_MHz": 0.852, "highest_NQR_line_MHz": 0.171}, "Mg": {"Vzz_1e21_V_per_m2": -0.91, "asymmetry": 0.48, "isotope": "25Mg", "quadrupole_coupling_size_MHz": 4.4, "highest_NQR_line_MHz": 1.27}, "Zn": {"Vzz_1e21_V_per_m2": -0.74, "asymmetry": 0.91, "Vzz_axis": "along c", "isotope": "67Zn", "quadrupole_coupling_size_MHz": 2.19, "highest_NQR_line_MHz": 0.588}}}, "structure": {"cell": {"a": 9.544, "b": 7.869, "c": 5.95}, "sites": [["Ca", "8g", 0.1814, 0.3569, 0.25], ["Mg", "4a", 0, 0, 0], ["Zn", "4c", 0, 0.6966, 0.25]], "relaxed_in": "r²SCAN", "starting_structure": "a calculated one from the Alexandria database"}, "ground_state": {"method": "r²SCAN", "program": "dft", "energy_above_hull_meV_per_atom": 11, "magnetic_order": "none"}, "notes_on_the_results": {"notes": ["At Ca and Mg, a coarser mesh of k-points may change the gradient by up to a quarter, or by 0.04 × 10²¹ V/m² where it is small.", "Where the asymmetry is near 1, Vzz's sign and axis say little."]}, "run_times": {"this_property": ["r²SCAN single point with electric field gradients, 2 runs (8 atoms): 9 s (864 k-points) and 16 s (1,960 k-points) on 16 vCPUs (AMD EPYC)."]}}